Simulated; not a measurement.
{"formula": "DyRu2Ge2", "space_group": "I4/mmm", "property": "shifts of the vibrations at Γ with pressure", "method": {"name": "harmonic modes at Γ, from force constants by perturbation theory in r²SCAN, in cells with 2% less and more volume, with the shape and atoms relaxed", "program": "Our DFT code, with our own scripts for the modes and their slopes", "known_error": "In our only test on a metal, Sb, the slope was nearly twice the measured one, while in 14 insulators without moments, half of 62 measured slopes, all under 10 cm⁻¹ per GPa, were met within 0.4."}, "notes": ["A Grüneisen parameter is −d ln ν/d ln V, and a slope is that times the frequency over the bulk modulus, both at zero pressure and 0 K.", "In our tests, two codes' Grüneisen parameters differed by up to 0.15 for lines above 170 cm⁻¹, and mostly by up to 0.4 for those from 90 to 150, and none under 90 was compared. For a line near 90 cm⁻¹ that pressure softens fast, they were −5.9 and −4.4.", "In our tests on 20 non-magnetic metals in r²SCAN, 1.5 times the k-points along each axis changed the highest line's Grüneisen parameter by 3% or less in 18, and by 10 and 14% in the other two.", "The k-points can move a metal's low modes far: in our tests a denser mesh raised one by half in one metal, and made a large imaginary one real in another.", "Our tests of these vibrations against measurement had no crystal with a partly filled 4f shell in the core.", "The remaining notes are on the crystal's structure and ground state.", "Dy is calculated as trivalent, with its 4f electrons held in the core, so their moment and levels are left out. Its PAW file is pslibrary's, regenerated with an added f projector that was set by agreement with VASP."], "caution": "Some of these results are doubtful; see the notes after them.", "values": {"highest_mode_slope_cm-1_per_GPa": 2.8, "highest_mode_gruneisen_parameter": 1.38, "least_gruneisen_parameter_of_modes_from_50_cm-1": 0.5, "modes": [{"frequency_cm-1": 82, "symmetry": "A2u", "allowed_in": "infrared", "gruneisen_parameter": 3.9, "slope_cm-1_per_GPa": 2.2, "kinetic_energy_and_motion": "Dy 68%, Ru 19%"}, {"frequency_cm-1": 97, "symmetry": "Eu", "allowed_in": "infrared", "gruneisen_parameter": 2.8, "slope_cm-1_per_GPa": 1.9, "kinetic_energy_and_motion": "Dy 68%, Ru 22%"}, {"frequency_cm-1": 142, "symmetry": "Eg", "allowed_in": "Raman", "gruneisen_parameter": 0.5, "slope_cm-1_per_GPa": 0.5, "kinetic_energy_and_motion": "Ge 54%, Ru 46%"}, {"frequency_cm-1": 167, "symmetry": "B1g", "allowed_in": "Raman", "gruneisen_parameter": 1.6, "slope_cm-1_per_GPa": 1.8, "kinetic_energy_and_motion": "Ru 100%"}, {"frequency_cm-1": 248, "symmetry": "A2u", "allowed_in": "infrared", "gruneisen_parameter": 1.28, "slope_cm-1_per_GPa": 2.1, "kinetic_energy_and_motion": "Ge 59%, Ru 41%; stretches Ru–Ge"}, {"frequency_cm-1": 255, "symmetry": "A1g", "allowed_in": "Raman", "gruneisen_parameter": 2.33, "slope_cm-1_per_GPa": 4.0, "kinetic_energy_and_motion": "Ge 100%; stretches Ge–Ge"}, {"frequency_cm-1": 276, "symmetry": "Eu", "allowed_in": "infrared", "gruneisen_parameter": 1.37, "slope_cm-1_per_GPa": 2.5, "kinetic_energy_and_motion": "Ge 62%, Ru 38%; stretches Ru–Ge"}, {"frequency_cm-1": 295, "symmetry": "Eg", "allowed_in": "Raman", "gruneisen_parameter": 1.38, "slope_cm-1_per_GPa": 2.8, "kinetic_energy_and_motion": "Ru 54%, Ge 46%; stretches Ru–Ge"}], "bulk_modulus_GPa": 148, "percent_change_of_axes_for_1_percent_of_volume": {"a": 0.3, "c": 0.39}}, "structure": {"cell": {"a": 4.236, "c": 9.78}, "sites": [["Dy", "2a", 0, 0, 0], ["Ru", "4d", 0, 0.5, 0.25], ["Ge", "4e", 0, 0, 0.3692]], "relaxed_in": "r²SCAN", "starting_structure": "a calculated one from the Materials Project"}, "ground_state": {"method": "r²SCAN", "program": "our DFT code", "energy_above_hull_meV_per_atom": 0, "magnetic_order_without_4f_moments": "none"}, "notes_on_the_results": {"notes": ["If it's really a metal, free electrons largely hide the infrared lines.", "A separate calculation of its harmonic spectrum, by frozen waves, found no imaginary mode at its own wavevectors."]}, "run_times": {"this_property": ["Our DFT code, r²SCAN relaxation in a fixed cell, 5 runs (5 atoms, 972 k-points): from 11 s (2 steps) to 35 s (3 steps) on 4 vCPUs, summing to 2.2 min.", "Our DFT code, r²SCAN DFPT Γ-point phonons with their ground state, 3 runs (5 atoms, 972 k-points): 54 s to 2.8 min each on 16 vCPUs, summing to 5.6 min.", "Together these used 98 vCPU-minutes."]}}